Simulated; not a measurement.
{"formula": "Y3MnPt12", "space_group": "P4/mmm", "property": "orbital make-up of the electronic states", "method": {"name": "r²SCAN, with Löwdin's projections of the states", "program": "our DFT code", "known_error": "In our tests on 61 crystals, our DFT code and VASP agreed within 0.05 eV on a centre and 1 point on a share nine times in ten, but another choice of orbitals often changes a share by 10 to 60% of itself, and typically moves a centre by 0.1 eV, or by 0.3 for an early metal's d and 0.7 for a metal's p."}, "notes": ["Our DFT code projects the states on free atoms' orbitals, made orthogonal by Löwdin's method, and our own script averages over energy, so counts and shares are approximate.", "A shell's centre is the mean energy of the middle 80% of its filled states, over all its element's atoms, and its marks are the means around their 10% and 90% points. Its count includes its share of the bonds, so a formally empty shell has one too.", "Energies are from the Fermi level, and states are counted down to −12 eV, or −17 for Y 4d. A shell may have gaps between its marks, so its centre is a mean and needn't be a level. Weight in a distant band can pull a mark far out, and the centre too.", "Densities of states are of both spins, and are converged to about 5%, except beside narrow peaks and in dips. Those at the Fermi level are averaged over about 0.1 eV, so beside a steep edge they take in its tail.", "The rest of the states lies in shells that aren't named, such as most elements' outer s, or in no orbital, as between the atoms. Most metals' empty p shells aren't projected on, so their neighbours' counts and shares take in part of that weight.", "The d shell of Y is wide enough to take in part of the neighbours' states, so its weight in the filled states and at the Fermi level can be too high.", "These states are calculated without spin–orbit coupling, which would split Pt 5d.", "The remaining notes are on the crystal's structure and ground state.", "r²SCAN can give a metal moments that are too large, or that the real one lacks, and can choose the wrong order."], "values": {"filled_shells": {"Y 4d": {"electrons_per_atom": 2.2, "centre_eV": -3.4, "lower_mark_eV": -5.7, "upper_mark_eV": -0.7}, "Mn 3d": {"electrons_per_atom": 5.4, "centre_eV": -2.86, "lower_mark_eV": -5.1, "upper_mark_eV": -1.0}, "Pt 5d": {"electrons_per_atom": 9.0, "centre_eV": -3.11, "lower_mark_eV": -5.2, "upper_mark_eV": -1.0}}, "states_at_the_fermi_level_per_eV_per_atom": 0.8, "mean_states_per_eV_per_atom_in_ranges_from_the_fermi_level": {"−1.5 to 0 eV": 0.91, "−0.3 to 0 eV": 0.89, "0 to 0.3 eV": 0.57, "0 to 1.5 eV": 0.21}, "shares_at_the_fermi_level_percent": {"Pt 5d": 79, "Y 4d": 6, "Mn 3d": 2, "the rest": 13}, "states_at_the_fermi_level_per_eV_per_atom_of_its_element": {"Y 4d": 0.27, "Mn 3d": 0.29, "Pt 5d": 0.84}}, "structure": {"cell": {"a": 4.058, "c": 16.182}, "sites": [["Y", "1a", 0, 0, 0], ["Y", "2g", 0, 0, 0.2557], ["Mn", "1b", 0, 0, 0.5], ["Pt", "1c", 0.5, 0.5, 0], ["Pt", "1d", 0.5, 0.5, 0.5], ["Pt", "2h", 0.5, 0.5, 0.2562], ["Pt", "4i", 0, 0.5, 0.128], ["Pt", "4i", 0, 0.5, 0.3849]], "relaxed_in": "r²SCAN", "starting_structure": "a calculated one from the Alexandria database"}, "ground_state": {"method": "r²SCAN", "program": "our DFT code", "energy_above_hull_meV_per_atom": 16, "magnetic_order": "antiferromagnetic"}, "notes_on_the_results": {"notes": ["Within 1.5 eV of the Fermi level the density of states, per eV and atom and averaged over about 0.1 eV, is highest (1.22) at the lower end of that range. Within 1.5 eV of the Fermi level it is lowest (0.044) at +1.10 eV."]}, "run_times": {"this_property": ["Our DFT code, r²SCAN single point with density of states (32 atoms, 225 k-points, 1,296-point k-mesh for the density of states, spin-polarised): 6.9 min on 16 vCPUs (Intel Xeon)."]}}